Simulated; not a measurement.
{"formula": "TlFe(CO3)2", "space_group": "R-3", "property": "magnetocrystalline anisotropy and orbital moments", "method": {"name": "r²SCAN with spin–orbit coupling, in the projected form, by second variation", "program": "dft", "known_error": "On insulators with first-row d³ or high-spin d⁵ ions in our tests, it missed the measured anisotropy by up to 0.35 meV per magnetic atom. On eight of those in the DFT code, second variation missed by up to 0.13 meV, which was half of that crystal's measured value, and gave the wrong sign for one with a tiny anisotropy. r²SCAN has no unique form for spins that can tilt. On 60 random magnets with small cells, in the DFT code but with older PAW data and coarser k-meshes, the spin–orbit part in its multicollinear form, which we trust less, differed from the projected form's by a median of 21%, and had the other sign for 6. In the projected form, second variation came within 10% of self-consistent runs for 56 of the 58 of those that had both."}, "notes": ["These values belong to the calculated collinear order, which may well not be the real one, and another order would have others.", "With so heavy an element, second variation can be a third off a self-consistent result.", "The anisotropy is for 0 K, and includes the dipolar energy. We haven't tested the orbital moments against measurements.", "The remaining notes are on the crystal's structure and ground state.", "A non-collinear magnetic order, of which none was calculated, may be lower.", "In our tests on oxides, the gap in r²SCAN with a U missed measured ones by 0.5 eV on average, and was about as often too wide as too narrow.", "r²SCAN+U can choose the wrong magnetic order, or give one to a crystal that really has none."], "caution": "Some of these results are doubtful; see the notes after them.", "values": {"anisotropy_constant_MJ_per_m3": 0.022, "anisotropy_energy_meV_per_magnetic_atom": 0.018, "easy_axis": "[0.53 1 −0.86]", "hard_axis": "[1 0.46 0.03]", "direction_is_clear_of_the_known_error": false, "orbital_moments_μB": {"spins along [0.53 1 −0.86]": {"Fe": 0.017}, "spins along [0.03 1 0.06]": {"Fe": 0.016}}}, "structure": {"cell": {"a": 4.849, "c": 19.102}, "sites": [["Tl", "3a", 0, 0, 0], ["Fe", "3b", 0, 0, 0.5], ["C", "6c", 0, 0, 0.2256], ["O", "18f", 0.0453, 0.4341, 0.8941]], "relaxed_in": "r²SCAN+U (U = 2.5 eV on Fe)", "starting_structure": "a guess, made by putting other elements into another crystal's structure, and relaxing or resizing it with learned potentials"}, "ground_state": {"method": "r²SCAN+U", "program": "dft", "energy_above_hull_meV_per_atom": 0, "magnetic_order": "antiferromagnetic"}, "notes_on_the_results": {"notes": ["In the calculated order, spins are opposed in 2/3 of the Fe–Fe pairs at 4.85 Å and in 1/3 at 6.96 Å. The real crystal's pattern can be another.", "Spin–orbit coupling is added to the collinear state by second variation. In r²SCAN the spin moments within atomic spheres are Fe ±3.96, O ±0.06 μB. This calculation leaves out the U, so its moments and gap differ from the ground state's. Without spin–orbit coupling, and on a rough k-mesh, the gap is about 1.7 eV.", "The easiest direction comes out as [0.53 1 −0.86]. Spins along [0.03 1 0.06] cost 0.0179 meV per magnetic atom more, and along [1 0.46 0.03], the hardest, 0.0788. The barrier between the first two is K = 0.0221 MJ/m³. K is less than semilocal functionals usually miss by in an insulator, so which direction is easier isn't settled. The order has less symmetry than the crystal, and this is for the domain whose spins are reversed by the shortest step along [110] and kept by that along b.", "In meV per magnetic atom, the energy along [0.03 1 0.06] less that along [0.53 1 −0.86] is made of +0.0259 from spin–orbit coupling in second variation and −0.0080 from the dipolar fields between the atoms (without a sample's shape). Half the change in each element's spin–orbit energy is Tl −0.0024, Fe +0.0197, C +0.0006, O +0.0073. That splits what two elements cause together equally between them, and would add up to the first part if second order were exact.", "Orbital moments are means over a site's atoms, projected on orthogonalised (Löwdin) atomic orbitals, in second variation, and positive where parallel to the atom's spin.", "The dipolar part is summed over the spin density of the run without spin–orbit coupling. It leaves out each atom's field on itself, taking an atom to be all the points that lie nearest to it. With touching spheres as the atoms, it would be −0.0070 meV per magnetic atom, in place of −0.0080.", "In its projected form, r²SCAN sees the spin density only along the direction that is being tested, so a tilt of the spins away from that direction has no exchange field.", "The finest k-mesh has 384 points, with a smearing of 0.05 eV. The directions are compared by their free energies at that smearing. The PAW data and the cutoff, of 594 eV, are the defaults of the DFT code."]}, "run_times": {"this_property": ["r²SCAN single point (20 atoms, 48 k-points, spin-polarised): 30 s on 4 vCPUs (Intel Xeon).", "NumPy and SciPy, dipolar sum over the spin density: 13 s on 4 vCPUs (Intel Xeon).", "r²SCAN single point with force-theorem magnetic anisotropy, continued from the converged state, 2 runs (20 atoms, 48 k-points, spin-polarised): 2.0 min and 5.8 min (384-point k-mesh for the non-self-consistent bands) on 4 vCPUs (Intel Xeon).", "Together these used 34 vCPU-minutes."]}}